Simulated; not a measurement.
{"fragment": "Al(C2H5)3", "formula": "AlC6H15", "covered_by": "CH2CHCH2*, 2 in the cell, or 2.1 a nm²", "face": "NiAl(110)", "about": "Part of a network of reactions for the thermal atomic layer deposition of NiAl on itself. The slab was cut from the crystal at rev-vdW-DF2's lattice (a = 2.881 Å), and is 6.2 Å thick, with its lowest 50% of atoms held and Al and Ni outermost. In rev-vdW-DF2 it had the lowest surface energy of 8 endings of 5 low-index faces that aren't polar, each in its smallest cell, at chemical potentials midway between those of the film's equilibria with its two neighbouring solids. In rev-vdW-DF2's tests of this slab with Cl, CO and an adatom, a finer k-mesh than the energies' moved an energy of adsorption by up to 0.02 eV (1.2%), a wider cell (where the site was the same) by 0.01 eV (1.1%), and more held layers by 0.04 eV (2.9%), where the percentages are of those energies' mean size.", "method": "Plane-wave PAW DFT in our DFT code. rev-vdW-DF2 made the structures and vibrations, from starts that learned potentials proposed, and r²SCAN+rVV10, optB88-vdW and RPBE are single points on those structures. optB88-vdW is close kin to rev-vdW-DF2, so their agreement shows little. RPBE has no dispersion, so it binds large fragments too weakly, to the slab and to each other. A star marks what is adsorbed. Energies are electronic, with no zero-point energy unless they say so. PET-MAD ran with D3 dispersion. The slab is Al32Ni32, with its lowest 32 atoms held, in a cell of 0.94 nm² by 25 Å, with a dipole correction. Its k-mesh is 2×2 shifted for structures and 3×3 for energies, which are extrapolated from a Gaussian smearing of 0.2 eV. Each energy had a search for lower electronic states. rev-vdW-DF2's also tested for a magnet, and the other methods have spin only where it found one. In a bond or a structure the slab's atoms are marked (s) and the layer's (l), and z is from the slab's highest atom under the layer alone. Atoms count as bonded within 1.22 times the sum of their covalent radii plus 0.1 Å, and hollows of different stacking aren't told apart. Wavenumbers are with the slab held still, so by the reduced mass the stretch of a bond to one of its atoms is too low, by up to about half where that atom is much the lighter. The layer is held still too, so the stretch of a heavy atom's bond to one of its light atoms can be several times too low. The layer's copies are spectators, and whatever the equation names is added to them. Every structure has that same count, which stay whole on the slab but are arranged anew, and its energy is taken against the layer alone, as its own search arranged it, which needn't be the lowest way. What is added can squeeze the spectators into the rest of a small cell, which can cost more than on a wide face at this coverage. Only a metal atom that is added, bare or in a complex, may bond to spectators, and not if one of its ligands is their like. Any other bond to one counts as another species, and so as another step. Whether such a layer would form, or last at a process's temperature, isn't tested here.", "the_layer_alone_in_rev-vdW-DF2": {"copies_by_their_bonds": {"C to 1 Ni (×3)": 1, "C to 1 Al; C to 1 Ni (×2)": 1}}, "known_errors": ["Against 9 binding energies of H, O and small molecules on Ru, Rh and Ir, derived from measurements, the mean absolute error was 0.33 eV (29% of the mean size) in rev-vdW-DF2, 0.49 (43%) in r²SCAN+rVV10, 0.33 (29%) in optB88-vdW and 0.29 (25%) in RPBE. In rev-vdW-DF2, all of them were too strong. RPBE's error is mostly that of NH₃ and two alkanes, which it binds too weakly or not at all. In rev-vdW-DF2, 7 differences between them of over 0.2 eV (0.61 on average) were 25% off, and 100% had the right sign. So rev-vdW-DF2 missed our pass mark (0.2 eV and 25%, with differences under 50% off and 85% right in sign). Trends between faces are barely tested. No measured case had a halogen, a precursor or a large ligand, or was on Mo or a compound.", "In all 26 whole reactions that were checked against tabulated enthalpies (of metal halides, carbonyls and RuO₄), all four methods put the way from the gaseous precursor to the film too far uphill, by a mean 1.6 to 1.9 eV a molecule (47% to 57% of the mean size). Their spread doesn't show this error, and how it's shared among the steps is unknown.", "That check is of clean faces. Among spectators only two values were checked, water's binding among O on Ru and CO's barrier to burning among O on Rh (with 0.44 of a layer, against the measured 0.5), and the mean absolute error was 0.18 eV (20% of the mean size) in rev-vdW-DF2, 0.33 (37%) in r²SCAN+rVV10, 0.18 (21%) in optB88-vdW and 0.27 (30%) in RPBE. These are too few for a pass.", "A lower arrangement may exist. A fragment that is no step's reactant has seldom had such a start.", "Of 161 random states and tops on covered faces, a search twice as long from another seed found one lower by over 0.1 eV for 29 (18%), by 1.12 eV at most, and only a higher one for 25. It found one for 1 of the 2 that had none.", "In 14 random cases with no spin in the narrower cells, VASP's r²SCAN+rVV10 gave the saddles' heights over their two ends within 0.008 eV of this program's on average (1.0% of their mean size), and 0.04 eV at worst."], "search": "The learned potential PET-MAD relaxed 56 starts, and then 32 changes to the lowest. The starts brought the free molecule down onto the layer or into a hole in it, or took its poses from the clean face, so a lower form may lie behind a barrier. Another learned potential relaxed the lowest again. DFT relaxed 6 of the proposed structures.", "reaction": "Al(C2H5)3(g) → Al(C2H5)3*", "its_energy_eV": {"covered": {"rev-vdW-DF2": -1.08, "r²SCAN+rVV10": -1.18, "optB88-vdW": -1.25, "RPBE": 0.55, "range": "1.80 eV, 177% of their mean size (0.17 eV without RPBE)", "signs": "differ, but only by RPBE's"}, "clean": {"rev-vdW-DF2": -1.2, "r²SCAN+rVV10": -1.37, "optB88-vdW": -1.25, "RPBE": 0.16}}, "rise_from_the_clean_face_eV": {"rev-vdW-DF2": 0.11, "r²SCAN+rVV10": 0.2, "optB88-vdW": 0.0, "RPBE": 0.39, "range": "0.39 eV, 223% of their mean size (0.20 eV without RPBE)", "signs": "too near zero to tell"}, "entrance": "PET-MAD pressed the molecule through the layer onto the slab and lifted it off in several ways, and DFT relaxed only the highest point of the lowest one or two, with the height of its centre held and springs that keep its bonds from stretching far, which can raise it. A point whose layer then moved by over 0.8 Å is passed over, so the easiest way in may be lower. It lay 3.9 Å from the slab, and at -0.35 eV against the free molecule in rev-vdW-DF2. So no clear barrier over the gas was seen, but the potential may hide one further in.", "in_rev-vdW-DF2": {"bonded": "Al to 1 Ni", "bonded_on_the_clean_face": "Al to 2 Al and 2 Ni; C to 1 Al", "bonds_to_the_slab_Å": {"Al1–Ni(s)": [2.68]}, "own_bonds_Å": {"Al1–C2": 2.03, "C2–C5": 1.53, "Al1–C9": 2.04, "C9–C12": 1.54, "Al1–C16": 2.03, "C16–C19": 1.54}, "bader_charge_e": -0.14, "bader_charges_e": {"Al1": 2.12, "C2": -0.6, "C5": 0.03, "C9": -0.62, "C12": 0.03, "C16": -0.6, "C19": 0.03}, "work_function_eV": {"the_layer_alone": 4.02, "with_it": 4.44}, "wavenumbers_cm-1": "41 54 62 66 78 90 98 105 118 132 155 164 206 222 253 261 286 305 468 530 537 566 579 608 873 889 890 913 923 930 962 972 981 1141 1146 1153 1202 1216 1219 1347 1353 1356 1365 1373 1382 1435 1436 1442 1445 1451 1451 2856 2878 2883 2884 2889 2900 2908 2913 2925 2934 2954 2963 2975 2978 2987", "to_the_nearest_spectators_Å": ["H3–H(l) 1.99", "H3–H(l) 2.01"], "structure_Å": "Al1 0.00 0.00 2.40; C2 1.46 1.13 3.24; H3 2.31 1.25 2.55; H4 1.86 0.57 4.11; C5 1.01 2.52 3.70; H6 0.19 2.47 4.44; H7 0.62 3.12 2.86; H8 1.82 3.10 4.17; C9 -1.78 0.87 2.87; H10 -1.62 1.97 2.82; H11 -2.62 0.71 2.17; C12 -2.24 0.46 4.27; H13 -1.47 0.67 5.03; H14 -3.16 0.98 4.59; H15 -2.44 -0.63 4.33; C16 0.04 -1.93 3.01; H17 0.66 -2.59 2.38; H18 -0.99 -2.31 2.85; C19 0.45 -2.13 4.48; H20 0.35 -3.18 4.82; H21 1.50 -1.84 4.64; H22 -0.15 -1.51 5.17; Ni(s) 0.39 0.18 -0.24; H(l) 3.93 2.42 2.56; H(l) 3.09 -0.55 2.12"}, "run_times": ["a search for a fragment's layers with the learned potential PET-MAD (144 atoms): 3,710 s on 16 vCPUs (Intel Xeon).", "anneals by molecular dynamics, and relaxations with a learned potential, and not DFT (80 atoms): 106 s on one shared H100.", "relaxations with a learned potential, and not DFT, 2 runs (80 to 102 atoms): 2 s each on one shared H100.", "rev-vdW-DF2 relaxation of a slab in our DFT code, 10 runs (80 to 102 atoms): 55 to 573 s each on 16 vCPUs (AMD EPYC, Intel Xeon).", "rev-vdW-DF2 single point on a slab in our DFT code, with a search for lower electronic states, 7 runs (80 to 102 atoms): 25 to 413 s each on 16 vCPUs (AMD EPYC, Intel Xeon).", "a search for a fragment's poses with the learned potential PET-MAD (86 atoms): 946 s on 16 vCPUs (AMD EPYC).", "a search for a fragment's poses among spectators with the learned potential PET-MAD (102 atoms): 1,311 s on 16 vCPUs (Intel Xeon).", "r²SCAN+rVV10 single point on a slab in our DFT code, with a search for lower electronic states, 4 runs (80 to 102 atoms): 130 to 417 s each on 16 vCPUs (AMD EPYC, Intel Xeon).", "optB88-vdW single point on a slab in our DFT code, with a search for lower electronic states, 4 runs (80 to 102 atoms): 41 to 69 s each on 16 vCPUs (AMD EPYC, Intel Xeon).", "RPBE single point on a slab in our DFT code, with a search for lower electronic states, 4 runs (80 to 102 atoms): 29 to 51 s each on 16 vCPUs (AMD EPYC).", "rev-vdW-DF2 force constants of an adsorbate by finite differences in our DFT code, 4 runs (102 atoms): 322 to 540 s each on 16 vCPUs (AMD EPYC).", "rev-vdW-DF2 relaxation with a molecule's height held in our DFT code, with the learned potential PET-MAD choosing the steps, 2 runs (102 atoms): 92 to 133 s each on 16 vCPUs (AMD EPYC)."]}